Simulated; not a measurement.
{"formula": "CsHfCl5", "space_group": "Immm", "property": "relaxed structure and formation energy", "method": {"name": "r²SCAN+rVV10", "program": "dft"}, "notes": ["A learned potential took the relaxation's first steps, and DFT finished it. No distortion of lower symmetry was looked for, except any that an order of spins or orbitals brings, so the crystal may be unstable against one.", "The values with spin–orbit coupling rest on a further run, with no atom moved. All the others leave it out.", "The hull is built from a list of measured and predicted phases of these elements, in the same method. Most of those were relaxed by a learned potential and then loosely by DFT, which in a few left the potential's cell as it was.", "In our tests the cohesive energies of 22 transition metals missed by 0.4 eV per atom on average, and a compound carries its elements' errors in proportion.", "A label such as Cl1 counts that element's sites, in the structure's order.", "The formation energy is relative to bcc Cs, hcp Hf and Cl₂ molecules.", "Our list of phases has no other structure of this formula, so none was compared.", "The gap of a halide in r²SCAN+rVV10 is typically 25 to 35% too narrow, by our tests.", "With spin–orbit coupling a gap in r²SCAN+rVV10 is usually too narrow, so it needn't be nearer the real one than the gap without."], "values": {"formation_energy_eV_per_atom": -2.251, "energy_above_hull_meV_per_atom": 77, "cohesive_energy_eV_per_atom": 4.25, "band_gap_eV": 3.71, "gap_is_direct": false, "least_direct_gap_eV": 3.88, "density_g_per_cm3": 3.84, "volume_Å3_per_atom": 30.21, "magnetic_order": "none", "formation_energy_with_spin_orbit_eV_per_atom": -2.25, "band_gap_with_spin_orbit_eV": 3.58, "least_direct_gap_with_spin_orbit_eV": 3.76, "dimensions_of_bonding": 3, "is_polar": false, "nearest_neighbours_Å": {"Hf–Cl": 2.4, "Cs–Cl": 3.64}, "neighbours": {"Cs": "14 Cl (8 at 3.64, 2 at 3.67 and 4 at 4.29 Å)", "Hf": "6 Cl (4 at 2.40 and 2 at 2.57 Å) [HfCl₆ octahedron]", "Cl1": "2 Hf at 2.57 Å (180° apart) and 2 Cs at 3.67 Å", "Cl2": "1 Hf at 2.40 Å and 3 Cs (2 at 3.64 and 1 at 4.29 Å)"}, "lowest_mixture_of_other_formulas": [{"formula": "CsHf2Cl9", "space_group": "P2/c", "share_of_atoms": 0.571, "formation_energy_eV_per_atom": -2.264, "structure_is_by_analogy": true}, {"formula": "Cs2HfCl6", "space_group": "Fm-3m", "share_of_atoms": 0.429, "formation_energy_eV_per_atom": -2.414, "structure_is_from": "the Materials Project"}], "energy_above_that_mixture_meV_per_atom": 77}, "structure": {"cell": {"a": 5.138, "b": 7.348, "c": 11.202}, "sites": [["Cs", "2a", 0, 0, 0], ["Hf", "2c", 0.5, 0.5, 0], ["Cl", "2d", 0.5, 0, 0.5], ["Cl", "8l", 0, 0.2346, 0.3503]], "relaxed_in": "r²SCAN+rVV10", "before_relaxation": {"source": "a calculated one from the Alexandria database", "space_group": "Immm", "cell": {"a": 5.122, "b": 7.722, "c": 12.743}, "sites": [["Cs", "2a", 0, 0, 0], ["Hf", "2c", 0.5, 0.5, 0], ["Cl", "2d", 0.5, 0, 0.5], ["Cl", "8l", 0, 0.2238, 0.3669]]}}, "notes_on_the_results": {"notes": ["Through its 6 Cl, Hf shares corners with 2 Hf (Hf–Cl–Hf 180°). That count leaves out Cs.", "The crystal's strongest bonds, judged by their lengths, formed layers before its relaxation, and now form a three-dimensional network. A bond that joins them, Cs–Cl, has shortened from 4.98 to 4.29 Å.", "No moments survive from a start with parallel spins.", "The band gap is indirect, from a point near k = (0.51, 0, 0) to Γ. The least direct gap lies at a point near k = (0, 0.14, 0). Here k is in the reciprocal axes of the conventional cell."], "on_the_method": {"known_error": "On compounds with a large volume per atom in our tests, it missed measured formation enthalpies by 0.06 eV per atom and volumes by 1.7% on average. Its competing phases and elements may have used any of our builds. Put on one zero, their energies agreed within 0.13 meV per atom in nine of ten, but about one magnetic run in fifty ended in another state."}}, "run_times": {"relaxation_and_ground_state": ["The learned potential PET-MAD, first guess at the structure, which DFT may not use (7 atoms): 14 s on 4 vCPUs (Intel Xeon).", "r²SCAN+rVV10 single point, 2 runs (7 atoms): 7 s (32 k-points) and 10 s (45 k-points, spin-polarised) on 4 vCPUs (Intel Xeon).", "r²SCAN+rVV10 relaxation (7 atoms, 45 k-points, 6 steps): 13 s on 4 vCPUs (Intel Xeon).", "r²SCAN+rVV10 relaxation (7 atoms, 192 k-points, 2 steps): 8 s on 16 vCPUs (Intel Xeon).", "r²SCAN+rVV10 single point with band energies, 3 runs (7 atoms, 45 k-points): from 9 s (bands at 11 k-points) to 13 s (bands at 54 k-points) on 4 vCPUs (Intel Xeon), summing to 33 s.", "r²SCAN+rVV10+SOC single point with band energies, 2 runs (7 atoms, 32 k-points): 6 s (bands at 11 k-points) and 8 s (with a search for the band edges over many further k-points) on 16 vCPUs (Intel Xeon).", "Together these used 11 vCPU-minutes."]}}